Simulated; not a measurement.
{"formula": "Sr2Zn4SnSi3", "space_group": "P-4m2", "property": "Mössbauer parameters", "of": {"nucleus": "119Sn"}, "method": {"name": "r²SCAN", "program": "dft", "known_error": "In our tests its isomer shifts missed 27 measured ones by 0.12 mm/s on average, and its splittings were typically a quarter off, and too large for tin(II)."}, "notes": ["The parameters are for atoms at rest. Velocities are for the γ ray of 23.87 keV. The splitting has the sign of eQVzz, for the excited level's tabulated quadrupole moment Q of −132 mb (Stone, IAEA, INDC(NDS)-0833, 2021).", "The isomer shift is against CaSnO₃ or SnO₂, from the density at the nucleus by a straight line that is fitted to the measured shifts of 27 sites. How well it ranks similar crystals hasn't been tested.", "Spin–orbit coupling is left out, which can move the gradients at and beside Sn. In our tests it moved some heavy elements' by next to nothing, and Bi's in Bi₂Se₃ by over half."], "values": {"sites": {"Sn": {"isomer_shift_mm_per_s": 2.11, "quadrupole_splitting_mm_per_s": 1.62, "Vzz_1e21_V_per_m2": -19.5, "asymmetry": 0, "Vzz_axis": "along c"}}}, "structure": {"cell": {"a": 4.371, "c": 10.637}, "sites": [["Sr", "2g", 0, 0.5, 0.238], ["Zn", "1a", 0, 0, 0], ["Zn", "1b", 0.5, 0.5, 0], ["Zn", "2g", 0, 0.5, 0.6456], ["Sn", "1c", 0.5, 0.5, 0.5], ["Si", "1d", 0, 0, 0.5], ["Si", "2g", 0, 0.5, 0.8727]], "relaxed_in": "r²SCAN", "starting_structure": "a calculated one from the Alexandria database"}, "ground_state": {"method": "r²SCAN", "program": "dft", "energy_above_hull_meV_per_atom": 50, "magnetic_order": "none"}, "notes_on_the_results": {"notes": ["By Löwdin's projections, Sn's valence shell holds 1.51 s and 3.12 p electrons, of which the p orbital along the axis of Vzz holds 1.26 electrons, and the two across it 0.93 each on average. These counts move charge from anions to cations, so they compare only between sites with like neighbours, and to about 0.03 electron. In our tests such counts followed large changes of a gradient, but not always those of about 10%. In a few test crystals an s electron was worth about +3.6 mm/s of shift, and a p electron −0.4."]}, "run_times": {"this_property": ["r²SCAN single point with electric field gradients, 2 runs (10 atoms): 13 s (968 k-points) and 21 s (1,960 k-points) on 16 vCPUs (AMD EPYC).", "r²SCAN single point (10 atoms, 432 k-points): 28 s on 4 vCPUs (AMD EPYC).", "Together these used 11 vCPU-minutes."]}}